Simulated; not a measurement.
{"formula": "Rb6Au2O", "space_group": "P2_1/c", "property": "relaxed structure and formation energy", "method": {"name": "r²SCAN", "program": "our DFT code", "known_error": "On alloys and other crystals with few anions or none in our tests, it missed measured formation enthalpies by 0.05 eV per atom and volumes by 1.5% on average. Its competing phases and elements may have used any of our builds. Put on one zero, their energies agreed within 0.13 meV per atom in nine of ten, but about one magnetic run in fifty ended in another state."}, "notes": ["A learned potential took the relaxation's first steps, and DFT finished it. No distortion of lower symmetry was looked for, except any that an order of spins or orbitals brings, so the crystal may be unstable against one.", "The values with spin–orbit coupling rest on a further run, with no atom moved and the spins started along c. All the others leave it out. In our tests on six compounds, our DFT code and VASP differed by 0.01 eV per atom on average in the coupling's effect on the formation energy.", "The hull is built from a list of measured and predicted phases of these elements, in the same method. Most of those were relaxed by a learned potential and then loosely by DFT, which in a few left the potential's cell as it was.", "In our tests the cohesive energies of 22 transition metals missed by 0.4 eV per atom on average, and a compound carries its elements' errors in proportion.", "The states at the Fermi level are averaged over about 0.1 eV.", "A label such as Rb1 counts that element's sites, in the structure's order.", "The formation energy is relative to bcc Rb, fcc Au and O₂ molecules.", "Our list of phases has no other structure of this formula, so none was compared."], "caution": "Some of these results are doubtful; see the notes after them.", "structure": {"cell": {"a": 7.877, "b": 8.805, "c": 13.446, "beta": 124.36}, "sites": [["Rb", "4e", 0.1353, 0.029, 0.2347], ["Rb", "4e", 0.2014, 0.7219, 0.0517], ["Rb", "4e", 0.3363, 0.1556, 0.0478], ["Au", "4e", 0.2885, 0.0949, 0.7497], ["O", "2a", 0, 0, 0]], "relaxed_in": "r²SCAN", "before_relaxation": {"source": "a calculated one from the Alexandria database", "space_group": "P2_1/c", "cell": {"a": 8.042, "b": 8.838, "c": 13.741, "beta": 124.2}, "sites": [["Rb", "4e", 0.1344, 0.0266, 0.2331], ["Rb", "4e", 0.2055, 0.7215, 0.0503], ["Rb", "4e", 0.3336, 0.1592, 0.0478], ["Au", "4e", 0.289, 0.0921, 0.7521], ["O", "2a", 0, 0, 0]]}}, "values": {"formation_energy_eV_per_atom": -0.496, "energy_above_hull_meV_per_atom": 19, "cohesive_energy_eV_per_atom": 2.07, "band_gap_eV": 0.0, "states_at_fermi_level_per_eV_per_atom": 0.51, "unenhanced_sommerfeld_coefficient_mJ_per_K2_per_mol_of_atoms": 1.2, "density_g_per_cm3": 3.98, "volume_Å3_per_atom": 42.77, "magnetic_order": "ferromagnetic", "kind_of_order_is_decided_in_this_method": false, "net_moment_μB_per_formula_unit": 0.38, "formation_energy_with_spin_orbit_eV_per_atom": -0.474, "band_gap_with_spin_orbit_eV": 0.0, "dimensions_of_bonding": 3, "is_polar": false, "nearest_neighbours_Å": {"Rb–O": 2.71, "Rb–Au": 3.45}, "neighbours": {"Rb1": "1 O at 2.71 Å and 2 Au at 3.49 and 3.63 Å", "Rb2": "1 O at 2.78 Å, 3 Au (1 at 3.64, 1 at 3.71 and 1 at 3.86 Å) and 4 Rb at 3.81 to 3.97 Å", "Rb3": "1 O at 2.72 Å, 3 Au (1 at 3.45, 1 at 3.67 and 1 at 3.84 Å) and 4 Rb at 3.81 to 3.97 Å", "Au": "8 Rb at 3.45 to 3.86 Å", "O": "6 Rb (2 at 2.71, 2 at 2.72 and 2 at 2.78 Å) [ORb₆ octahedron]"}, "lowest_mixture_of_other_formulas": [{"formula": "Rb5Au4", "space_group": "P2_1/c", "share_of_atoms": 0.409, "formation_energy_eV_per_atom": -0.299, "structure_is_by_analogy": true}, {"formula": "Rb9O2", "space_group": "P2_1/m", "share_of_atoms": 0.389, "formation_energy_eV_per_atom": -0.607, "structure_is_from": "the Materials Project"}, {"formula": "Rb3AuO", "space_group": "Pnma", "share_of_atoms": 0.202, "formation_energy_eV_per_atom": -0.772, "structure_is_by_analogy": true}], "energy_above_that_mixture_meV_per_atom": 19}, "notes_on_the_results": {"notes": ["The Rb₃AuO in the mixture lies 20 meV per atom below a measured form, which is in space group Pm-3m (COD 1510260).", "The relaxed crystal is itself among the listed phases, one from Alexandria.", "The magnetic order is undecided, since no order with opposed spins was tried. DFT often gives a metal weak moments that the real one lacks, so this one's may not be real.", "Its states at the Fermi level have no value with spin–orbit coupling, since the ground state and the further runs with it and without it don't all have the same net moment, which may or may not be the coupling's doing."]}, "run_times": {"relaxation_and_ground_state": ["The learned potential PET-MAD, first guess at the structure, which DFT may not use (18 atoms): 14 s on 4 vCPUs (AMD EPYC).", "Our DFT code, r²SCAN single point (18 atoms, 12 k-points, spin-polarised): 41 s on 4 vCPUs (Intel Xeon).", "Our DFT code, r²SCAN single point, 3 runs (18 atoms, 54 k-points, light settings): from 12 s to 32 s (spin-polarised) on 16 vCPUs (Intel Xeon), summing to 71 s.", "Our DFT code, r²SCAN relaxation, 3 runs (18 atoms): from 53 s (120 k-points, 4 steps) to 2.6 min (60 k-points, spin-polarised, 7 steps) on 16 vCPUs (Intel Xeon), summing to 4.7 min.", "Our DFT code, r²SCAN single point with band energies (18 atoms, 120 k-points, bands at 126 k-points, spin-polarised): 1.8 min on 16 vCPUs (Intel Xeon).", "Our DFT code, r²SCAN single point with density of states (18 atoms, 36 k-points, 288-point k-mesh for the density of states, spin-polarised): 80 s on 16 vCPUs (Intel Xeon).", "Our DFT code, r²SCAN+SOC single point with density of states (18 atoms, 36 k-points, 288-point k-mesh for the density of states): 5.2 min on 16 vCPUs (Intel Xeon).", "Together these used 3.8 vCPU-hours."]}}